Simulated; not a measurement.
{"formula": "BaAgAuIn", "space_group": "R3m", "property": "electric field gradients and quadrupole couplings", "method": {"name": "r²SCAN", "program": "dft", "known_error": "These runs use's own PAW data, which differ from the ground state's."}, "notes": ["The gradients are for atoms at rest. Vzz is the tensor's principal value of largest size. A coupling is the size of eQVzz/h, for the isotope's tabulated quadrupole moment Q (Stone, IAEA, INDC(NDS)-0833, 2021).", "Spin–orbit coupling is left out, which can move the gradients at and beside Au and In. In our tests it moved some heavy elements' by next to nothing, and Bi's in Bi₂Se₃ by over half."], "caution": "Some of these results are doubtful; see the notes after them.", "structure": {"cell": {"a": 4.808, "c": 16.988}, "sites": [["Ba", "3a", 0, 0, 0], ["Ag", "3a", 0, 0, 0.1981], ["Au", "3a", 0, 0, 0.7992], ["In", "3a", 0, 0, 0.4976]], "relaxed_in": "r²SCAN", "starting_structure": "a calculated one from the Alexandria database"}, "values": {"sites": {"Ba": {"Vzz_1e21_V_per_m2": -9.15, "asymmetry": 0.0, "isotope": "137Ba", "quadrupole_coupling_size_MHz": 52.2, "highest_NQR_line_MHz": 26.1}, "Ag": {"Vzz_1e21_V_per_m2": 12.1, "asymmetry": 0.0}, "Au": {"Vzz_1e21_V_per_m2": 26.9, "asymmetry": 0.0, "Vzz_axis": "along c", "isotope": "197Au", "quadrupole_coupling_size_MHz": 356, "highest_NQR_line_MHz": 178}, "In": {"Vzz_1e21_V_per_m2": 11.1, "asymmetry": 0.0, "isotope": "115In", "quadrupole_coupling_size_MHz": 208, "highest_NQR_line_MHz": 34.6}}}, "ground_state": {"method": "r²SCAN", "program": "dft", "energy_above_hull_meV_per_atom": 64, "magnetic_order": "none"}, "notes_on_the_results": {"notes": ["By Löwdin's projections in the DFT code, Au's d orbitals hold 9.69 electrons, and dxy + dx²−y² − (dxz + dyz)/2 − dz² is −0.04, with z along the axis of Vzz. These counts move charge from anions to cations, so they compare only between sites with like neighbours, and to about 0.03 electron. A positive imbalance makes Vzz more positive, but uneven p orbitals, which aren't counted, often outweigh it.", "The gradient at Au is less sure than the known error says. Those of linear gold(I) were 11 to 38% too small, and those of square-planar gold(III) up to 1.9 mm/s off, most of all where the measured one is near zero.", "At Ba, Ag and In, a coarser mesh of k-points may change the gradient by up to a quarter, or by 0.04 × 10²¹ V/m² where it is small."]}, "run_times": {"this_property": ["r²SCAN single point with electric field gradients (4 atoms, 10,976 k-points): 7.5 min on 4 vCPUs (Intel Xeon).", "r²SCAN single point with electric field gradients on a coarser k-mesh as a check (4 atoms, 4,500 k-points): 80 s on 4 vCPUs (Intel Xeon).", "r²SCAN single point (4 atoms, 1,936 k-points): 37 s on 4 vCPUs (AMD EPYC).", "Together these used 38 vCPU-minutes."]}}